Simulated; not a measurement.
{"formula": "LaPtGa", "space_group": "P-6m2", "property": "plasma frequency and Fermi velocity", "method": {"name": "r²SCAN", "program": "The DFT code and BoltzTraP2 26.3.1", "known_error": "In our tests on 28 metals, its plasma frequencies missed the measured ones by 13% in the median and were mostly too high, most of all in the magnets Fe and FeSn, at 1.7 and 2.6 times the measured."}, "notes": ["BoltzTraP2 interpolated the bands from 243 irreducible k-points. The sums over the Fermi surface are at 300 K, without spin–orbit coupling. The plasma frequency is Drude's, unscreened. All electrons are taken to have one mean free path λ, which isn't calculated. Correlations that make electrons heavier are left out."], "caution": "The crystal's structure or ground state is in some doubt; see the notes after the results.", "values": {"plasma_frequency_eV": 4.63, "rms_fermi_velocity_1e5_m_per_s": 5.64, "resistivity_times_mean_free_path_1e-16_ohm_m2": 13.5, "lowest_plasma_frequency_eV": 4.34, "highest_plasma_frequency_eV": 4.76, "resistivity_times_mean_free_path_along_best_axis_1e-16_ohm_m2": 12.1, "resistivity_times_mean_free_path_along_worst_axis_1e-16_ohm_m2": 14.4}, "structure": {"cell": {"a": 4.441, "c": 4.014}, "sites": [["La", "1a", 0, 0, 0], ["Pt", "1d", "1/3", "2/3", 0.5], ["Ga", "1f", "2/3", "1/3", 0.5]], "relaxed_in": "r²SCAN", "starting_structure": "a calculated one from the Alexandria database"}, "ground_state": {"method": "r²SCAN", "program": "dft", "energy_above_hull_meV_per_atom": 26, "magnetic_order": "none"}, "notes_on_the_results": {"notes": ["The plasma frequency is 4.76 eV in the ab plane and 4.34 along c, with a root mean square of 4.63. On their own k-mesh, these sums have 0.59 states per eV and atom at the Fermi level.", "The resistivity times λ is 14.4 × 10⁻¹⁶ Ω m² in the ab plane and 12.1 along c, with a harmonic mean of 13.5.", "The remaining notes are on the crystal's structure and ground state.", "The crystal lies 26 meV per atom above another structure of this formula, one from the Materials Project in space group Pnma."]}, "run_times": {"this_property": ["r²SCAN single point with band energies, 3 runs (3 atoms, 810 k-points): from 16 s (bands at 112 k-points) to 18 s (bands at 243 k-points) on 4 vCPUs (Intel Xeon), summing to 50 s.", "BoltzTraP2, band interpolation and Boltzmann transport, 2 runs (3 atoms, 4 bands): 11 s (112 irreducible k-points) and 16 s (243 irreducible k-points) on 4 vCPUs (Intel Xeon).", "Together these used 5.1 vCPU-minutes."]}}